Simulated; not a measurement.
{"formula": "Mg14MnCrO16", "space_group": "Pmmm", "property": "altermagnetism and spin splitting", "method": {"name": "r²SCAN+U (U = 1.7 eV on Mn and 1 eV on Cr)", "program": "dft", "known_error": "Its classing of a given order agreed with a second analysis for all 137 antiferromagnets in our tests, so it is as sure as the calculated order and structure."}, "notes": ["In the calculated order, spins are opposed in all of the Cr–Cr pairs at 4.22 Å and in all of the Mn–Mn pairs at 4.22 Å. The real crystal's pattern can be another.", "The remaining notes are on the crystal's structure and ground state.", "In our tests on oxides, the gap in r²SCAN with a U missed measured ones by 0.5 eV on average, and was about as often too wide as too narrow.", "r²SCAN+U can choose the wrong magnetic order, or give one to a crystal that really has none."], "caution": "The crystal's structure or ground state is in some doubt; see the notes after the results.", "values": {"is_altermagnet": false, "largest_spin_moment_within_a_sphere_μB": 4.14}, "structure": {"cell": {"a": 4.22, "b": 8.42, "c": 8.57}, "sites": [["Mg", "1a", 0, 0, 0], ["Mg", "1e", 0, 0.5, 0], ["Mg", "2o", 0.5, 0.2501, 0], ["Mg", "2p", 0.5, 0.2518, 0.5], ["Mg", "2s", 0.5, 0, 0.2474], ["Mg", "2t", 0.5, 0.5, 0.2461], ["Mg", "4u", 0, 0.252, 0.2464], ["Mn", "1c", 0, 0, 0.5], ["Cr", "1g", 0, 0.5, 0.5], ["O", "1b", 0.5, 0, 0], ["O", "1d", 0.5, 0, 0.5], ["O", "1f", 0.5, 0.5, 0], ["O", "1h", 0.5, 0.5, 0.5], ["O", "2m", 0, 0.2478, 0], ["O", "2n", 0, 0.257, 0.5], ["O", "2q", 0, 0, 0.2438], ["O", "2r", 0, 0.5, 0.2346], ["O", "4v", 0.5, 0.2498, 0.2512]], "relaxed_in": "r²SCAN+U (U = 1.7 eV on Mn and 1 eV on Cr)", "starting_structure": "a calculated one from the Materials Project"}, "ground_state": {"method": "r²SCAN+U", "program": "dft", "energy_above_hull_meV_per_atom": 47, "magnetic_order": "antiferromagnetic"}, "notes_on_the_results": {"notes": ["It isn't an altermagnet, since a translation takes one spin's atoms to the other's, which makes the two spins' bands the same at every k-point. None of the orders that were searched is one.", "The remaining notes are on the crystal's structure and ground state.", "The lowest calculated mixture of competing phases rests on the fitted energy of Mn, with which that metal's compounds are usually off by 0.1 eV for each of its atoms, and seldom by over 0.3. Alloys and other metal-rich compounds of Mn are left out in r²SCAN+U, and one of them might lower the mixture.", "In rougher runs, whose k-points may differ, another magnetic order lies only 0.2 meV per Mn or Cr atom below the one that is given, and has a gap in r²SCAN+U that is about 0.5 eV narrower."]}}